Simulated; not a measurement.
{"formula": "K3GaS3", "space_group": "P2_1/c", "property": "electric field gradients and quadrupole couplings", "method": {"name": "r²SCAN+rVV10", "program": "dft", "known_error": "In our tests on 74 crystals, 83 quadrupole couplings of various elements lay typically 10% from the measured ones, and within 25% four times in five, though small ones can be far off."}, "notes": ["The gradients are for atoms at rest. Vzz is the tensor's principal value of largest size. A coupling is the size of eQVzz/h, for the isotope's tabulated quadrupole moment Q (Stone, IAEA, INDC(NDS)-0833, 2021). A site's number counts its element's sites in the structure's order.", "The remaining notes are on the crystal's structure and ground state.", "The gap in r²SCAN+rVV10 is typically 20 to 30% too narrow, by our tests."], "caution": "Some of these results are doubtful; see the notes after them.", "values": {"sites": {"K1": {"Vzz_1e21_V_per_m2": -1.35, "asymmetry": 0.85, "isotope": "39K", "quadrupole_coupling_size_MHz": 1.97, "highest_NQR_line_MHz": 1.1}, "K2": {"Vzz_1e21_V_per_m2": 2.9, "asymmetry": 0.47, "isotope": "39K", "quadrupole_coupling_size_MHz": 4.23, "highest_NQR_line_MHz": 2.19}, "K3": {"Vzz_1e21_V_per_m2": 0.98, "asymmetry": 0.95, "isotope": "39K", "quadrupole_coupling_size_MHz": 1.43, "highest_NQR_line_MHz": 0.818}, "Ga": {"Vzz_1e21_V_per_m2": 5.58, "asymmetry": 0.66, "Vzz_axis": "at 87° to its shortest bond (to S)", "isotope": "69Ga", "quadrupole_coupling_size_MHz": 23.1, "highest_NQR_line_MHz": 12.3}, "S1": {"Vzz_1e21_V_per_m2": 10.0, "asymmetry": 0.34, "isotope": "33S", "quadrupole_coupling_size_MHz": 16.8, "highest_NQR_line_MHz": 8.59}, "S2": {"Vzz_1e21_V_per_m2": -8.66, "asymmetry": 0.58, "isotope": "33S", "quadrupole_coupling_size_MHz": 14.5, "highest_NQR_line_MHz": 7.67}, "S3": {"Vzz_1e21_V_per_m2": 10.4, "asymmetry": 0.17, "isotope": "33S", "quadrupole_coupling_size_MHz": 17.4, "highest_NQR_line_MHz": 8.76}}}, "structure": {"cell": {"a": 7.695, "b": 12.374, "c": 10.015, "beta": 127.35}, "sites": [["K", "4e", 0.1224, 0.1234, 0.4752], ["K", "4e", 0.1586, 0.093, 0.8909], ["K", "4e", 0.3625, 0.6864, 0.5746], ["Ga", "4e", 0.4359, 0.0618, 0.3357], ["S", "4e", 0.1535, 0.1786, 0.1894], ["S", "4e", 0.3448, 0.6075, 0.8767], ["S", "4e", 0.3725, 0.5504, 0.2652]], "relaxed_in": "r²SCAN+rVV10", "starting_structure": "a calculated one from the Materials Project"}, "ground_state": {"method": "r²SCAN+rVV10", "program": "dft", "energy_above_hull_meV_per_atom": 0, "magnetic_order": "none"}, "notes_on_the_results": {"notes": ["By Löwdin's projections, Ga's p orbital along the axis of Vzz holds 0.60 electrons, and the two across it 0.61 each on average. These counts move charge from anions to cations, so they compare only between sites with like neighbours, and to about 0.03 electron. In our tests an imbalance of under 0.2 electron followed the gradient poorly.", "Where the asymmetry is near 1, Vzz's sign and axis say little."]}, "run_times": {"this_property": ["r²SCAN+rVV10 single point with electric field gradients (28 atoms, 63 k-points): 20 s on 16 vCPUs (AMD EPYC).", "r²SCAN+rVV10 single point (28 atoms, 63 k-points): 31 s on 16 vCPUs (AMD EPYC).", "Together these used 14 vCPU-minutes."]}}